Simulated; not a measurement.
{"formula": "C16H12FeN8", "space_group": "C2/c", "property": "relaxed structure and formation energy", "method": {"name": "r²SCAN+rVV10", "program": "dft", "known_error": "On molecular and organic crystals with hydrogen in our tests, none with a Hubbard U, it put 14 formation energies 0.1 eV per atom below their measured enthalpies, and made volumes 5% too small, on average. Its competing phases and elements may have used one too. Put on one zero, their energies agreed within 0.13 meV per atom in nine of ten, but about one magnetic run in fifty ended in another state."}, "notes": ["The hull is built from a list of measured and predicted phases of these elements, in the same method. Most of those were relaxed by a learned potential and then loosely by DFT, which in a few left the potential's cell as it was.", "In our tests the cohesive energies of 22 transition metals missed by 0.4 eV per atom on average, and a compound carries its elements' errors in proportion.", "The formation energy leaves out zero-point energy, which matters with so much hydrogen.", "An organic compound can lie far above the hull and still keep, since its bonds change only over high barriers.", "The groups are judged by their atoms' distances, and leave out bonds to metals.", "A label such as C1 counts that element's sites, in the structure's order.", "Our list of phases has no other structure of this formula, so none was compared.", "The gap in r²SCAN+rVV10 is typically 20 to 30% too narrow, by our tests."], "caution": "Some of these results are doubtful; see the notes after them.", "values": {"formation_energy_eV_per_atom": 0.059, "energy_above_hull_meV_per_atom": 237, "cohesive_energy_eV_per_atom": 5.2, "band_gap_eV": 2.09, "gap_is_direct": true, "least_direct_gap_eV": 2.09, "density_g_per_cm3": 1.6, "volume_Å3_per_atom": 10.44, "magnetic_order": "none", "list_of_orders": [{"order": "spins opposed in all of the Fe–Fe pairs at 6.93 Å and none at 7.75 Å (3.3 μB on Fe)", "energy_meV_per_magnetic_atom": -9.0}, {"order": "spins opposed in all of the Fe–Fe pairs at 6.93 Å and all at 7.75 Å (3.3 μB on Fe)", "energy_meV_per_magnetic_atom": -9.0}, {"order": "spins opposed in none of the Fe–Fe pairs at 6.93 Å and half at 7.75 Å (3.3 μB on Fe)", "energy_meV_per_magnetic_atom": 0.0}, {"order": "parallel spins (3.3 μB on Fe)", "energy_meV_per_magnetic_atom": 0}], "covalent_groups_of_non_metals_per_formula_unit": {"C2N3": 2, "C12H12N2": 1}, "dimensions_of_bonding": 1, "is_polar": false, "nearest_neighbours_Å": {"C–H": 1.08, "C–N": 1.17, "C–C": 1.38, "Fe–N": 1.92}, "neighbours": {"Fe": "6 N (4 at 1.92 and 2 at 1.97 Å) [FeN₆ octahedron, angles 86 to 94°]", "C1 and C5": "2 N at 1.17 to 1.30 Å (176° apart)", "C2": "2 H at 1.09 and 1.10 Å (106° apart) and 2 C at 1.50 and 1.54 Å (C–C–C 114°)", "C3": "3 C (2 at 1.39 and 1 at 1.50 Å)", "C4 and C7": "1 H at 1.08 Å and 2 C at 1.38 to 1.39 Å (C–C–C 120°)", "C6 and C8": "1 H at 1.08 Å, 1 N at 1.34 Å and 1 C at 1.38 Å (N–C–C 123°)", "N1": "2 C at 1.30 Å (118° apart)", "N2 and N3": "1 C at 1.17 Å and 1 Fe at 1.92 Å (C–N–Fe 158 to 160°)", "N4": "2 C at 1.34 Å (117° apart) and 1 Fe at 1.97 Å", "H1, H2, H3, H4, H5 and H6": "1 C at 1.08 to 1.10 Å"}, "lowest_mixture_of_other_formulas": [{"formula": "C", "share_of_atoms": 0.372}, {"formula": "C3H6N6", "space_group": "P2_1/c", "share_of_atoms": 0.304, "formation_energy_eV_per_atom": -0.23}, {"formula": "NH3", "space_group": "P2_13", "share_of_atoms": 0.27, "formation_energy_eV_per_atom": -0.365, "structure_is_from": "the Materials Project"}, {"formula": "FeN", "space_group": "F-43m", "share_of_atoms": 0.054, "formation_energy_eV_per_atom": -0.187, "structure_is_from": "the Materials Project"}], "energy_above_that_mixture_meV_per_atom": 237}, "structure": {"cell": {"a": 15.967, "b": 9.352, "c": 12.361, "beta": 123.12}, "sites": [["Fe", "4c", 0.25, 0.25, 0], ["C", "8f", 0.0442, 0.172, 0.9427], ["C", "8f", 0.0549, 0.1531, 0.2697], ["C", "8f", 0.1101, 0.2885, 0.3345], ["C", "8f", 0.1062, 0.3516, 0.4338], ["C", "8f", 0.1166, 0.1682, 0.7169], ["C", "8f", 0.1523, 0.4817, 0.4841], ["C", "8f", 0.1657, 0.3597, 0.2952], ["C", "8f", 0.2098, 0.4899, 0.3497], ["N", "8f", 0.047, 0.135, 0.5991], ["N", "8f", 0.1274, 0.2044, 0.9871], ["N", "8f", 0.1829, 0.1928, 0.8221], ["N", "8f", 0.2017, 0.4468, 0.9412], ["H", "8f", 0.0584, 0.1345, 0.1849], ["H", "8f", 0.0667, 0.3005, 0.4719], ["H", "8f", 0.0929, 0.0623, 0.3346], ["H", "8f", 0.1486, 0.4662, 0.0595], ["H", "8f", 0.1738, 0.3147, 0.2205], ["H", "8f", 0.2517, 0.4516, 0.8188]], "relaxed_in": "r²SCAN+rVV10", "before_relaxation": {"source": "a measured one from the Crystallography Open Database", "space_group": "C2/c", "cell": {"a": 16.588, "b": 9.661, "c": 12.97, "beta": 123.16}, "sites": [["Fe", "4c", 0.25, 0.25, 0], ["C", "8f", 0.0393, 0.1753, 0.9425], ["C", "8f", 0.0523, 0.1541, 0.2671], ["C", "8f", 0.1074, 0.2846, 0.3309], ["C", "8f", 0.1077, 0.3419, 0.4292], ["C", "8f", 0.116, 0.169, 0.7124], ["C", "8f", 0.1538, 0.4667, 0.4785], ["C", "8f", 0.1586, 0.3564, 0.2933], ["C", "8f", 0.2028, 0.4782, 0.3482], ["N", "8f", 0.0491, 0.1395, 0.5998], ["N", "8f", 0.1185, 0.202, 0.9886], ["N", "8f", 0.1813, 0.1863, 0.81], ["N", "8f", 0.2001, 0.4621, 0.9386], ["H", "8f", 0.052, 0.1415, 0.1927], ["H", "8f", 0.077, 0.2966, 0.4618], ["H", "8f", 0.0858, 0.0758, 0.3206], ["H", "8f", 0.1524, 0.4969, 0.0439], ["H", "8f", 0.1632, 0.3214, 0.2299], ["H", "8f", 0.2372, 0.4773, 0.8205]]}}, "measured": ["Measured at an unlisted temperature: a = 16.588 Å, b = 9.661 Å, c = 12.970 Å and β = 123.16° (Inorganic Chemistry, 2010; COD 4317025). The relaxed volume is 11.2% smaller. In the measured cell, the relaxed fractional coordinates put every atom but H within 0.17 Å of its measured place, and every H within 0.39 Å. A measured place of H is often rough, above all where it was found with X-rays, which hardly see H and put it too near the atom that it is bonded to. One Fe atom's 6 nearest N in the measured crystal lie at a mean of 2.17 Å, and in the relaxed one the same atoms lie at a mean of 1.94 Å. Either the calculation or the measurement may be at fault, since published coordinates are often much less sure than the cell."], "notes_on_the_results": {"notes": ["DFT reaches this structure both by itself and after a learned potential has taken the relaxation's first steps. No distortion of lower symmetry was looked for, except any that an order of spins or orbitals brings, so the crystal may be unstable against one.", "Its volume ends 11% smaller than in the measured structure from which it began. The calculation leaves out thermal and zero-point expansion.", "An atom of Fe has a shortest bond of 1.92 Å, against 2.15 in the starting structure. So it may have ended in a lower spin state than the real crystal's, and then the structure, moments and gap aren't the real one's.", "The strongest bonds, judged by their lengths, form chains, and the shortest contact between those is H–H at 2.29 Å. Between atoms other than H it is N–N at 3.26 Å.", "The formation energy is relative to ferromagnetic bcc Fe, graphite, N₂ molecules and H₂ molecules.", "This is the lowest state found from 13 collinear starts. The list's distances and energies, per Fe, are from rougher runs with fewer k-points, on one structure close to the final one. With the two compared states relaxed and with the full k-points, this state lies 239 meV per Fe below parallel spins. Of the final runs with clear moments, the lowest is antiferromagnetic, with moments of up to 3.5 μB, and lies 236 meV per Fe above the ground state. The list leaves out further states, from +0.1 up.", "The band gap is direct, at a point near k = (0, 0.4, 0). Here k is in the reciprocal axes of the conventional cell."]}, "run_times": {"relaxation_and_ground_state": ["The learned potential PET-OMat, first guess at the structure, which DFT may not use (74 atoms): 20 s on 4 vCPUs (Intel Xeon).", "r²SCAN+rVV10 single point, 22 runs: from 12 s (74 atoms, 30 k-points, light settings) to 1.9 min (148 atoms, 36 k-points, spin-polarised, light settings) on 16 vCPUs (AMD EPYC), summing to 19 min.", "r²SCAN+rVV10 relaxation, 15 runs: from 27 s (74 atoms, 48 k-points, 2 steps) to 15 min (148 atoms, 18 k-points, spin-polarised, 18 steps) on 16 vCPUs (AMD EPYC), summing to 46 min.", "r²SCAN+rVV10 single point with band energies, 2 runs (74 atoms, 16 k-points): 22 s (bands at 19 k-points) and 35 s (bands at 60 k-points) on 16 vCPUs (AMD EPYC).", "Together these used 18 vCPU-hours."]}}